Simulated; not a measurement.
{"subject": "Segregation of H as an interstitial to the coincidence interface of tetragonal MoSi2(110) with β-Si3N4(0001)", "series": ["Guests as interstitials at the coincidence interface of tetragonal MoSi2(110) with β-Si3N4(0001), in which the guest changes", "H as an interstitial at the interfaces of MoSi2 (C11b), in which the other material or the faces that meet changes"], "method": "Plane-wave PAW r²SCAN, at a cutoff of 510 eV, with no spin–orbit coupling, zero-point energy or entropy. The periodic cell has 110 sites and one guest for every 0.53 nm² of the interface, 7.8 Å from its images. Its size is fixed, and its second interface, whose atoms are held, is 13.6 Å away across the MoSi2. The learned potential PET-MAD proposed forms at the interface from 66 starts. r²SCAN relaxed 10 of those forms, mostly the likeliest to be lowest. The perfect crystal, in a cell of 81 sites, was searched likewise. The potential also started the guest on the host's sites, with that atom pushed into a hole or onto the face, and in further holes. Forms that DFT found lower from those are included. Throughout, the perfect crystal included, the guest is an added atom. It may prefer another sort of site, which isn't compared here. A guest beside a vacancy wasn't tried, and a large one may lie lower there. Nor was it tried on the sites of the Si3N4 or inside that, where it may lie lower. Relaxations ran to 0.015 eV/Å, looser than the program's default, on 6 k-points with a Gaussian smearing of 0.25 eV. Each energy is a single point on 42 k-points, at a smearing of 0.15 eV, with a search for lower electronic states, extrapolated to no smearing. In those the program solves a few k-points and interpolates to the rest, which isn't its default, and the search's trials take a coarser mesh. The other cells' meshes are about as dense. The other methods are such single points on r²SCAN's lowest structures, scaled to their own volume of MoSi2: PBEsol (480 eV, lengths × 0.9978) and RPBE (480 eV, lengths × 1.0101). Neighbours are an element's atoms up to 1.25 times as far as its nearest. A segregation energy is a form's energy less that of the guest's lowest form in the perfect crystal, so a negative one means that the interface binds it. The perfect crystal's lowest form was also relaxed in r²SCAN in a cell of 432 sites. That changes its lowest energy by -0.05 eV in r²SCAN, -0.05 eV in PBEsol and -0.05 eV in RPBE, and the segregation energies count from there. Whether the guest would dissolve or precipitate isn't tested.", "known_errors": "In our tests on 6 cases at interfaces, twice the area moved the lowest segregation energy by 0.04 eV on average (8% of the mean size, and at most 0.11 eV), and the change in the work of separation by 0.07 eV on average (8% of the mean size, and at most 0.18 eV). Harder searches on other potentials found a form over 0.05 eV lower, in the bulk or at the interface, in none of 20 random cases, and on the faces in 4 of 20. None of those tests had a compound wire or SiO2. An added guest in a conducting compound has many forms. In MoSi2 and WSi2 a defect's energy can converge slowly with the cell's size. So a weak binding's sign may differ at a lower coverage. ", "lab_check": "Too few measurements could be compared to pass or fail our segregation energies at interfaces. Against the only one, a loosely measured enthalpy at Al's interface with Al₂O₃, r²SCAN bound the guest too weakly, by 57% of the measured size.", "clean_interface": {"method": "r²SCAN", "surface_cells_of_wire_and_partner": [3, 1], "angle_between_their_shortest_lattice_vectors_deg": 29.9, "wire_strain_percent": 0, "partner_principal_strains_percent": [3.1, 2.8], "wire_thickness_A": 13.6, "partner_thickness_A": 12.1, "wire_atoms_in_a_full_layer": 9, "wire_atoms_added_at_the_interface": 0, "wires_outer_layers": [{"atoms": 9, "spacing_from_the_partners_first_layer_A": 2.05}], "pairs_across_the_interface": {"Mo-N": {"shortest_A": 2.8}, "Mo-Si": {"shortest_A": 2.46, "within_3.18_A": {"pairs_per_nm2": 5.6, "mean_A": 2.51}}, "Si-N": {"shortest_A": 1.77, "within_2.18_A": {"pairs_per_nm2": 7.5, "mean_A": 1.89}}, "Si-Si": {"shortest_A": 2.51, "within_2.66_A": {"pairs_per_nm2": 7.5, "mean_A": 2.57}}}, "work_of_separation_J_m2": 2.25, "work_of_adhesion_against_a_perfect_face_J_m2": 2.25, "work_of_parting_one_layer_within_the_wire_J_m2": 3.57, "found_by": "learned potentials' searches over translations and the number of the wire's formula units, with the lowest forms relaxed in r²SCAN. The orientation and termination were chosen, and the interface was kept sharp."}, "in_the_perfect_crystal": [{"form": "interstitial", "r²SCAN": {"nearest_site_of_the_clean_cell_A": 1.65, "guest_to_neighbours_A": {"Si": [1.8, 1.8], "Mo": [1.84, 1.84]}, "guest_Voronoi_volume_A3": 7.6, "largest_move_of_the_host_A": 0.15, "guest_Bader_charge_e": -0.62}}], "at_the_interface": [{"form": "interstitial, 1.0 Å from the plane, towards the Si3N4", "such_places_per_nm2": 1.88, "r²SCAN": {"nearest_site_of_the_clean_cell_A": 1.03, "guest_to_neighbours_A": {"N": [1.02]}, "guest_Voronoi_volume_A3": 13.7, "largest_move_of_the_host_A": 1.04, "guest_Bader_charge_e": 0.38, "segregation_energy_eV": -1.77}}, {"form": "interstitial, 0.4 Å from the plane, towards the Si3N4", "such_places_per_nm2": 1.88, "r²SCAN": {"nearest_site_of_the_clean_cell_A": 1.59, "guest_to_neighbours_A": {"Si": [1.71], "Mo": [1.72], "N": [2.33, 2.38, 2.69, 2.75, 2.79]}, "guest_Voronoi_volume_A3": 10.2, "largest_move_of_the_host_A": 0.33, "guest_Bader_charge_e": -0.5, "segregation_energy_eV": -1.56}}, {"form": "interstitial, 0.3 Å from the plane, towards the Si3N4", "such_places_per_nm2": 1.88, "r²SCAN": {"nearest_site_of_the_clean_cell_A": 1.57, "guest_to_neighbours_A": {"Si": [1.67], "Mo": [1.72]}, "guest_Voronoi_volume_A3": 10.2, "largest_move_of_the_host_A": 0.46, "guest_Bader_charge_e": -0.58, "segregation_energy_eV": -1.49}}, {"form": "interstitial, 0.7 Å from the plane, towards the Si3N4", "such_places_per_nm2": 1.88, "r²SCAN": {"nearest_site_of_the_clean_cell_A": 1.1, "guest_to_neighbours_A": {"N": [1.03]}, "guest_Voronoi_volume_A3": 10.4, "largest_move_of_the_host_A": 0.58, "guest_Bader_charge_e": 0.37, "segregation_energy_eV": -1.46}}, {"form": "interstitial, 0.4 Å from the plane, towards the Si3N4", "such_places_per_nm2": 1.88, "r²SCAN": {"nearest_site_of_the_clean_cell_A": 1.56, "guest_to_neighbours_A": {"Si": [1.64], "Mo": [1.72]}, "guest_Voronoi_volume_A3": 10.3, "largest_move_of_the_host_A": 0.45, "guest_Bader_charge_e": -0.62, "segregation_energy_eV": -1.3}}, {"form": "interstitial, 0.9 Å from the plane, towards the Si3N4", "such_places_per_nm2": 1.88, "r²SCAN": {"nearest_site_of_the_clean_cell_A": 1.29, "guest_to_neighbours_A": {"N": [1.03]}, "guest_Voronoi_volume_A3": 12.9, "largest_move_of_the_host_A": 0.48, "guest_Bader_charge_e": 0.37, "segregation_energy_eV": -1.14}}], "lowest_form": {"segregation_energy_eV": {"r²SCAN": -1.77, "PBEsol": -1.79, "RPBE": -1.81}, "agreement": "The methods agree on the sign. In r²SCAN, PBEsol and RPBE the interface binds the guest. They span 0.04 eV, or 2% of the largest."}, "cohesion": {"method": "The cell is parted between its two materials by 13 Å of vacuum, with a dipole correction, and relaxed. The change in the work of separation is the guest's energy on the faces less that in its lowest form at the interface (Rice and Wang's measure), so a positive one strengthens it and a negative one embrittles it. This is ideal brittle parting, with no plasticity, and it matters only as far as the guest gathers there. r²SCAN relaxed 6 of the potential's forms on the faces. The two materials stay joined at the cell's second interface.", "lab_check": "This sort missed its lab check, of the sign of a guest's effect on adhesion. With the guest in the lowest form that counted on either face, r²SCAN (in some cases r²SCAN+rVV10) had the right sign in 12 of 13 cases where it lowers a measured adhesion, and in 6 of 11 where it raises one (3 of 11 before we found values on oxides' faces unsound, and stopped counting them). With the guest kept on the wire's face those were 9 of 13 and 9 of 11. Most of the measurements are loose, and a bare face can be far more reactive than a real one.", "doubts": ["Some of these results are doubtful; see the notes after them."], "with_the_guest_on_the_face_of_the_wire": {"form": "added, 1.7 Å beyond the outermost plane of the face of MoSi2", "r²SCAN": {"guest_to_neighbours_A": {"Mo": [1.75]}, "largest_move_of_the_host_A": 0.05, "guest_Bader_charge_e": -0.36, "change_in_work_function_eV": 0.58, "segregation_energy_eV": -1.44}, "change_in_work_of_separation_eV_per_guest": {"r²SCAN": 0.33, "PBEsol": 0.47, "RPBE": 0.44}}, "with_the_guest_on_the_face_of_the_other_material": {"form": "added, 0.9 Å beyond the outermost plane of the face of Si3N4", "r²SCAN": {"guest_to_neighbours_A": {"N": [1.01]}, "largest_move_of_the_host_A": 1.43, "guest_Bader_charge_e": 0.41, "change_in_work_function_eV": -0.62}}, "notes_on_the_results": {"doubts": ["In r²SCAN, on the faces, the final single point has forces of up to 0.30 eV/Å, so the form may lie somewhat lower.", "So its faces are metastable, and the value of a guest that disturbs them is unsure by up to about 0.3 eV.", "The bare Si3N4 is rough and soft. "]}}, "structure": {"about": "The lowest form at the interface, relaxed in r²SCAN, in Å, from the guest outwards. The interface is normal to z.", "cell": [[6.765, 3.918, 0.0], [-6.787, 3.918, 0.0], [-1.081, -1.004, 25.682]], "atoms": "H 0.00 0.00 0.00; N -0.45 -0.89 -0.22; Si -0.36 -1.76 1.36; Si -1.32 -0.57 -1.83; N -1.08 1.74 1.44; Si 1.05 0.82 -2.30; Si -2.02 1.76 -0.04; N 1.35 -1.93 1.55; Mo 0.97 -1.80 -2.11; Si 2.16 -2.02 0.05; N -0.84 -0.84 2.79; N 1.12 3.10 0.11; Si -1.56 0.79 2.82; Mo -1.27 2.01 -2.33; Si 0.03 3.12 1.41; N -3.39 0.63 -0.01; N 3.49 -0.77 0.16; N -1.07 -3.34 1.27; Si 0.86 3.26 -1.64; Si 3.37 -0.45 -1.74; Si -3.92 -1.11 -0.02; Si -3.54 0.71 -2.08; Si 3.96 0.36 1.43; Si 2.42 -1.91 2.91; N -3.48 -1.95 1.46; N 0.99 3.05 2.86; N -3.32 0.58 2.82; Mo -0.11 0.10 -4.47; N 3.44 -0.46 2.88; Mo 3.30 2.04 -2.32; Si -0.33 -1.70 4.26; N -1.04 1.61 4.27; N 1.43 -1.88 4.33; Si 2.14 -1.20 -4.32; Si -4.02 -1.05 2.86; Si -0.08 -2.50 -4.38; Si 2.16 1.42 -4.44; Si -2.36 -1.20 -4.43; Si -0.10 2.73 -4.44; Si -2.39 1.41 -4.43; Si -0.01 3.06 4.29; N -1.04 -3.33 4.25; N -0.80 -0.84 5.70; Si 3.96 0.40 4.29; N -3.53 -1.90 4.30; Si -1.54 0.77 5.72; Si 5.51 0.71 -2.25; Mo 4.42 0.10 -4.49; Mo -4.64 0.12 -4.46; Si 2.43 -1.90 5.77; N -3.30 0.59 5.75; N 3.46 -0.46 5.72; Si 0.99 0.76 -6.67; Si -1.25 -0.53 -6.69; Mo 1.01 -1.84 -6.70; Si -4.01 -1.03 5.73; Mo -1.26 2.07 -6.70; Si -0.31 -1.71 7.15; N -1.03 1.64 7.14; Si 3.26 -0.54 -6.69; Si 1.01 3.39 -6.68; Si -3.53 0.77 -6.66; N 1.45 -1.90 7.20; Mo 3.26 2.08 -6.71; Si 0.02 3.07 7.16; N -1.02 -3.33 7.19; N -5.78 -0.86 5.71; N -3.50 -1.91 7.15; Si 3.98 0.39 7.14; N -0.82 -0.79 8.54; Si 5.52 0.77 -6.67; Si -1.54 0.82 8.61; Mo -0.14 0.13 -8.93; Si 2.43 -1.94 8.67; N 3.48 -0.53 8.53; Si 2.11 -1.18 -8.96; Si -0.13 -2.48 -8.97; Si 2.12 1.44 -8.97; Si -2.40 -1.18 -8.94; Si -0.15 2.74 -8.93; N -3.28 0.58 8.74; Si -2.40 1.44 -8.96; Si -3.95 -1.05 8.62; Mo 4.38 0.13 -8.93; Mo -4.66 0.13 -8.92; N -0.98 1.78 9.91; Si -0.39 -1.58 10.03; N -5.69 -0.83 8.55; N 1.39 -1.82 10.08; Si 0.16 3.10 10.03; N -0.99 -3.33 10.03; N -3.40 -2.02 9.94; Si 4.02 0.28 9.95; Si 0.95 0.79 -11.22; Si -1.28 -0.53 -11.22; Mo 0.98 -1.82 -11.17; Mo -1.30 2.12 -11.14; Si 3.23 -0.50 -11.23; Si 0.95 3.40 -11.17; Si -3.54 0.79 -11.17; Mo 3.23 2.09 -11.15; Si -1.26 1.63 11.66; Si 1.20 -2.24 11.87; Si 0.99 0.52 12.32; Mo -1.23 -0.86 12.31; Si -3.71 -2.03 11.68; Si 5.48 0.80 -11.31; Si -1.16 -3.46 12.05; Mo 3.25 -0.80 12.19; Si -3.45 0.45 12.36; Mo -5.78 -0.84 12.40"}, "run_times": ["relaxations with the learned potential PET-MAD, which propose the guest's sites, 4 runs (81 to 110 atoms): 61 to 360 s each on 16 vCPUs (AMD EPYC, Intel Xeon).", "r²SCAN relaxation, 32 runs (81 to 111 atoms): 67 to 790 s each on 8 vCPUs (AMD EPYC, Intel Xeon, Intel Xeon 6975P-C).", "r²SCAN single point, with a search for lower electronic states, in the DFT code, 13 runs (81 to 111 atoms): 295 to 1,058 s each on 8 vCPUs (AMD EPYC, Intel Xeon).", "PBEsol stresses of the perfect crystal, for its lattice, in the DFT code (3 atoms): 20 s on 16 vCPUs (AMD EPYC).", "PBEsol single point, with a search for lower electronic states, in the DFT code, 8 runs (81 to 111 atoms): 134 to 509 s each on 8 vCPUs (AMD EPYC, Intel Xeon).", "RPBE stresses of the perfect crystal, for its lattice, in the DFT code (3 atoms): 19 s on 16 vCPUs (AMD EPYC).", "RPBE single point, with a search for lower electronic states, in the DFT code, 8 runs (81 to 111 atoms): 167 to 1,021 s each on 8 vCPUs (AMD EPYC, Intel Xeon).", "r²SCAN single point, with a search for lower electronic states, in the DFT code, in which at least one calculation stopped for want of memory, 2 runs (111 atoms): 832 to 1,571 s each on 8 vCPUs (AMD EPYC, AMD EPYC 9755).", "r²SCAN single point, with a search for lower electronic states, in the DFT code, 4 runs (111 to 433 atoms): 55 to 74 s each on one H100.", "PBEsol single point, with a search for lower electronic states, in the DFT code, 4 runs (111 to 433 atoms): 24 to 38 s each on one H100.", "RPBE single point, with a search for lower electronic states, in the DFT code, 4 runs (111 to 433 atoms): 25 to 40 s each on one H100.", "rev-vdW-DF2 stresses of the perfect crystal, for its lattice, in the DFT code (3 atoms): 36 s on 16 vCPUs (Intel Xeon).", "rev-vdW-DF2 single point, with a search for lower electronic states, in the DFT code, 2 runs (81 to 82 atoms): 142 to 155 s each on 8 vCPUs (AMD EPYC).", "r²SCAN relaxation (433 atoms): 17 s on one H100.", "rev-vdW-DF2 single point, with a search for lower electronic states, in the DFT code, 2 runs (432 to 433 atoms): 31 to 55 s each on one H100."]}